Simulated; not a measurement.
{"formula": "Rb", "space_group": "I4/mmm", "property": "relaxed structure and formation energy", "method": {"name": "r²SCAN", "program": "dft", "known_error": "On elements in our tests, it missed measured volumes by 1.5% on average. Its competing phases and elements may have used any of our builds. Put on one zero, their energies agreed within 0.13 meV per atom in nine of ten, but about one magnetic run in fifty ended in another state."}, "notes": ["A learned potential took the relaxation's first steps, and DFT finished it. No distortion of lower symmetry was looked for, except any that an order of spins or orbitals brings, so the crystal may be unstable against one.", "The hull is built from a list of measured and predicted phases of these elements, in the same method. Most of those were relaxed by a learned potential and then loosely by DFT, which in a few left the potential's cell as it was.", "The states at the Fermi level are averaged over about 0.1 eV.", "The formation energy is relative to bcc Rb."], "values": {"formation_energy_eV_per_atom": 0.0, "energy_above_hull_meV_per_atom": 0, "cohesive_energy_eV_per_atom": 0.75, "band_gap_eV": 0.0, "states_at_fermi_level_per_eV_per_atom": 0.84, "unenhanced_sommerfeld_coefficient_mJ_per_K2_per_mol_of_atoms": 1.98, "density_g_per_cm3": 1.5, "volume_Å3_per_atom": 94.77, "magnetic_order": "none", "dimensions_of_bonding": 3, "is_polar": false, "nearest_neighbours_Å": {"Rb–Rb": 4.97}, "neighbours": {"Rb": "8 Rb at 4.97 Å"}}, "measured": ["Measured at 77 K, in space group Im-3m: a = 5.609 Å (Kelly and Pearson, Canadian Journal of Physics, 1955; COD 9012877). The relaxed volume is 7.4% larger. The relaxed crystal is less symmetric than the measured one: its cell's shape differs by strains of up to 1.1%.", "The measured cohesive energy is 0.86 eV per atom, with the zero-point energy taken out, for the crystal whose published structure has space group Im-3m (quoted by Jana and Śmiga, arXiv:2611.38481, 2026).", "The measured isotropic Poisson's ratio is 0.352, as a Voigt–Reuss–Hill average, from single-crystal elastic constants, for the crystal whose published structure has space group Im-3m (assessed by Chen and Sundman, Acta Materialia, 2001).", "The measured Debye temperature is 56 K, for the crystal whose published structure has space group Im-3m (quoted by Chen and Sundman, Acta Materialia, 2001).", "The measured melting point is 312 K, for the crystal whose published structure has space group Im-3m (quoted by Naplekov and Yanovsky, arXiv:2508.06308, 2025).", "The measured heat capacity is 31.1 J/(K·mol of atoms), at 298.15 K, from a thermochemical table, for the crystal whose published structure has space group Im-3m (quoted by the CRC Handbook of Chemistry and Physics, 2000).", "The measured standard entropy is 76.8 J/(K·mol of atoms), at 298.15 K, from a thermochemical table, for the crystal whose published structure has space group Im-3m (quoted by the CRC Handbook of Chemistry and Physics, 2000).", "The measured linear thermal expansion is 90 × 10⁻⁶/K, at room temperature, for the crystal whose published structure has space group Im-3m (quoted on the web site tf.uni-kiel.de).", "The measured Grüneisen parameter is 1.26, at 295 K, from piston-displacement equations of state, for the crystal whose published structure has space group Im-3m (Anderson and Swenson, Physical Review B, 1983).", "The measured resistivity is 12.8 μΩ cm, at 293 K, for the crystal whose published structure has space group Im-3m (quoted by Wikipedia).", "The measured Sommerfeld coefficient is about 2.43 mJ/K² per mole of formula units, from the heat capacity, for the crystal whose published structure has space group Im-3m (quoted on the web site physics.rutgers.edu).", "The measured work function is 2.16 eV, at 300 K, by Fowler's photoelectric method, on a polycrystal, for the crystal whose published structure has space group Im-3m (Alchagirov et al., 2006).", "A measured cohesive energy includes spin–orbit coupling, which usually lowers it, and which matters only with heavier elements. Zero-point motion, which a calculated one leaves out, lowers it too, unless that has been taken out.", "Measured on Rb (Im-3m): Sommerfeld coefficient 2.52 mJ/(K²·mol of atoms) (low-temperature specific heat).", "Measured on Rb (phase not stated): Sommerfeld coefficient 2.43 mJ/(K²·mol of atoms) (rough value, low-temperature heat capacity).", "Measured on Rb (Im-3m): Sommerfeld coefficient 2.41 mJ/(K²·mol of atoms) (low-temperature calorimetry).", "Measured on Rb (phase not stated): band gap 0 eV (a metal, no gap).", "Measured on Rb (Im-3m): cohesive energy 82 kJ/mol (sublimation energy).", "Measured on Rb (Im-3m): cohesive energy 80.9 kJ/mol (atomization energy).", "Measured on Rb (Im-3m): cohesive energy 0.85 eV per atom.", "Measured on Rb (bc cubic, Im-3m): density 1.53 g/cm³ (293 K).", "Measured on Rb (Im-3m): density 1.53 g/cm³ (at STP).", "Measured on Rb (cubic, Im-3m): density 1.53 g/cm³.", "Measured on Rb (Im-3m): volume 88.37 Å³/atom (77 K, diffraction).", "Measured on Rb (Im-3m): volume 88.23 Å³/atom (77 K, diffraction).", "Measured on Rb (Im-3m): volume 88.70 Å³/atom (90 K, diffraction)."], "structure": {"cell": {"a": 5.777, "c": 5.679}, "sites": [["Rb", "2a", 0, 0, 0]], "relaxed_in": "r²SCAN", "before_relaxation": {"source": "a calculated one from the Materials Project", "space_group": "I4/mmm", "cell": {"a": 5.909, "c": 5.462}, "sites": [["Rb", "2a", 0, 0, 0]]}}, "notes_on_the_results": {"notes": ["Another structure of this formula, a measured one (COD 9012877) in space group Im-3m, is level with the crystal, and has nearly the same volume.", "No moments survive from a start with parallel spins. The first, coarse run had moments, which died in the relaxation."]}, "run_times": {"relaxation_and_ground_state": ["The learned potential PET-MAD, first guess at the structure, which DFT may not use (1 atom): 12 s on 4 vCPUs (Intel Xeon).", "r²SCAN single point (1 atom, 5×5×5 k-mesh, spin-polarised): 5 s on 4 vCPUs (AMD EPYC).", "r²SCAN relaxation, 2 runs (1 atom, 8 steps): 22 s (10×10×10 k-mesh, spin-polarised) and 27 s (2,304 k-points) on 4 vCPUs (AMD EPYC).", "r²SCAN single point with band energies (1 atom, 8×8×8 k-mesh, bands at 216 k-points): 7 s on 4 vCPUs (AMD EPYC).", "Together these used 4.9 vCPU-minutes."]}}